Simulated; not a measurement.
{"step": "SiHCl3* → SiHCl2* + Cl*", "face": "TiSi(210)", "about": "Part of a network of reactions for the thermal atomic layer deposition of TiSi on itself. The slab was cut from the crystal at rev-vdW-DF2's lattice (a = 6.520, b = 3.632, c = 4.994 Å), and is 8.2 Å thick, with its lowest 56% of atoms held and Si outermost. In rev-vdW-DF2 it had the lowest surface energy of 38 endings of 9 low-index faces that aren't polar, each in its smallest cell, at chemical potentials midway between those of the film's equilibria with its two neighbouring solids. In rev-vdW-DF2's tests of this slab with Cl, CO and an adatom, a finer k-mesh than the energies' moved an energy of adsorption by up to 0.005 eV (0.3%), a wider cell (where the site was the same) by 0.006 eV (0.4%), and more held layers by 0.03 eV (1.6%), where the percentages are of those energies' mean size.", "method": "Plane-wave PAW DFT in our DFT code. rev-vdW-DF2 made the structures and vibrations, from starts that learned potentials proposed, and r²SCAN+rVV10, optB88-vdW and RPBE are single points on those structures. optB88-vdW is close kin to rev-vdW-DF2, so their agreement shows little, and RPBE has no dispersion, so it binds large fragments too weakly. A star marks what is adsorbed. Each fragment is alone in its cell on a clean face, where a film that grows is crowded and rough. Energies are electronic, with no zero-point energy unless they say so. The slab is Ti32Si32, with its lowest 36 atoms held, in a cell of 0.97 nm² by 25 Å, with a dipole correction. Its k-mesh is 2×2 shifted for structures and 3×3 shifted for energies, which are extrapolated from a Gaussian smearing of 0.2 eV. Each energy had a search for lower electronic states. rev-vdW-DF2's also tested for a magnet, and the other methods have spin only where it found one. Wavenumbers are with the slab held still, so by the reduced mass the stretch of a bond to one of its atoms is too low, by up to about half where that atom is much the lighter. Reactants and products are each at their lowest found, and apart, from runs that aren't among those timed here. For a metal complex that any cycle doses, a whole silane, H2, O2, O3 and N2O, that is only among the forms in which it lands from the gas. Free molecules and solids were relaxed in rev-vdW-DF2 too, in cells and meshes of their own, and each method has one cutoff for them and the slab. Atoms count as bonded within 1.22 times the sum of their covalent radii plus 0.1 Å, and hollows of different stacking aren't told apart.", "search": "The learned potential PET-MAD began 18 scans and 40 guesses with the bonds half made, and refined the lowest, which it also tried at 24 other places. Another learned potential climbed from 32 copies of the lowest tops. DFT tried 4 of the lowest paths, and a lower one may exist. Moves between sites and conformers are taken to be faster than the step. One calculator jumped between all these structures, which is the likely cause of any warning on its trajectory's energy.", "known_errors": ["Against 15 barriers of small molecules on Ru, Rh, Ir and NiAl, derived from measurements (three are those of functionals that match molecular beams, one of them RPBE), the mean absolute error was 0.41 eV (46% of the mean size) in rev-vdW-DF2, 0.50 (55%) in r²SCAN+rVV10, 0.35 (39%) in optB88-vdW and 0.16 (18%) in RPBE. On average rev-vdW-DF2 put the 7 from the gas 0.56 eV (77%) too low, the 5 splittings on the surface 0.29 eV (31%) too low and the 3 recombinations 0.28 eV (22%) too high. In rev-vdW-DF2, 29 differences between them of over 0.2 eV (0.87 on average) were 58% off, and 86% had the right sign. So rev-vdW-DF2 missed our pass mark (0.2 eV and 25%, with differences under 50% off and 85% right in sign). RPBE met it. Trends between faces are barely tested. No measured case had a halogen, a precursor or a large ligand, or was on Mo or a silicide.", "A random 162 steps were searched again on PET-MAD alone, about three times as hard and from another seed. In rev-vdW-DF2 its top was over 0.1 eV lower (about 14% of a typical barrier) in 24, and that much higher in 11. Only 10 of the lower ones were converged saddles that lead to the products, and those were at most 0.5 eV lower.", "As a test of the program alone, VASP made r²SCAN+rVV10 single points on the same structures for 1099 steps of smaller fragments without spin. Its barriers differed from our DFT code's by a mean 0.004 eV (0.6% of their mean size), and by at most 0.03."], "outcome": "The top is a saddle that was converged on DFT's forces, with a negative curvature along its mode. DFT relaxations from its two sides gave the structures before and after it. Those could stop at 0.05 eV/Å, so either may be a shelf and no true minimum.", "top_above_the_reactants_eV": {"rev-vdW-DF2": 0.2, "r²SCAN+rVV10": 0.29, "optB88-vdW": 0.16, "RPBE": 0.2, "range": "0.13 eV, 61% of their mean size (0.13 eV without RPBE)"}, "top_above_the_free_molecule_eV": {"rev-vdW-DF2": -1.25, "r²SCAN+rVV10": -1.1, "optB88-vdW": -1.24, "RPBE": -0.01, "range": "1.24 eV, 138% of their mean size (0.15 eV without RPBE)", "signs": "too near zero to tell"}, "reaction_energy_eV": {"rev-vdW-DF2": -0.63, "r²SCAN+rVV10": -0.57, "optB88-vdW": -0.73, "RPBE": -0.63, "range": "0.16 eV, 25% of their mean size (0.16 eV without RPBE)", "signs": "agree"}, "rates": {"about": "By transition-state theory, at kT/h over the highest in free energy of the top and the two sides, with no tunnelling, diffusion or count of equivalent paths. Where two fragments meet, a constant is per site, and is to be multiplied by both coverages. The adsorbate's atoms vibrate harmonically on a rigid slab, with imaginary modes and those under 50 cm⁻¹ raised to that, which understates the entropy of what is loosely bound.", "°C": [200, 300, 400], "forward": {"rev-vdW-DF2_zero_point_change_to_the_top_eV": 0.01, "rev-vdW-DF2_prefactor_over_the_top_at_300_°C_per_s": "3.6e+12", "log10_rate_constant_per_s": {"rev-vdW-DF2": [10.3, 10.7, 11.0], "r²SCAN+rVV10": [9.4, 10.0, 10.4], "optB88-vdW": [10.8, 11.1, 11.3], "RPBE": [10.3, 10.7, 11.0], "range": [1.4, 1.1, 0.9], "range_without_RPBE": [1.4, 1.1, 0.9]}}, "backward": {"rev-vdW-DF2_zero_point_change_to_the_top_eV": 0.0, "rev-vdW-DF2_prefactor_over_the_top_at_300_°C_per_s": "1.5e+12", "log10_rate_constant_per_s": {"rev-vdW-DF2": [3.3, 4.8, 5.9], "r²SCAN+rVV10": [3.0, 4.6, 5.7], "optB88-vdW": [2.6, 4.3, 5.4], "RPBE": [3.3, 4.9, 5.9], "range": [0.7, 0.6, 0.5], "range_without_RPBE": [0.7, 0.5, 0.5]}}, "from_the_gas": {"about": "Of an ideal gas that is trapped at every collision, and then either leaves or takes this step, on 15 sites a nm².", "collisions_per_site_and_s_at_10_Pa": [6900.0, 6300.0, 5800.0], "log10_chance_per_collision": {"rev-vdW-DF2": [0.0, 0.0, 0.0], "r²SCAN+rVV10": [0.0, 0.0, 0.0], "optB88-vdW": [0.0, 0.0, 0.0], "RPBE": [-4.6, -4.5, -4.4], "range": [4.6, 4.5, 4.4], "range_without_RPBE": [0.0, 0.0, 0.0]}}}, "in_rev-vdW-DF2": {"apart": {"SiHCl3*": "Cl to 1 Ti (×2); Si to 1 Si and 2 Ti; H to 1 Ti", "Cl*": "Cl to 1 Ti", "SiHCl2*": "Cl to 1 Ti (×2); Si to 1 Ti"}, "along_the_path": {"before": {"eV_against_the_top_on_the_structures_mesh": -0.18, "parting_Si2–Cl5_Å": 2.27, "bonded": "Cl to 1 Ti (×2); Si to 1 Si and 2 Ti; H to 1 Ti"}, "top": {"eV_against_the_top_on_the_structures_mesh": 0.0, "parting_Si2–Cl5_Å": 2.98, "bonded": "Cl to 1 Ti (×2); Si to 2 Ti; H to 1 Ti"}, "after": {"eV_against_the_top_on_the_structures_mesh": -0.06, "parting_Si2–Cl5_Å": 3.25, "bonded": "Cl to 1 Ti (×2); Si to 1 Si and 2 Ti; H to 1 Ti"}}, "at_the_top": {"bonds_to_the_slab_Å": {"Cl1–Ti(s)": [2.62], "Si2–Ti(s)": [2.52, 2.86], "H3–Ti(s)": [1.86], "Cl5–Ti(s)": [2.32]}, "own_bonds_Å": {"Cl1–Si2": 2.22, "Si2–H3": 1.6, "Si2–Cl4": 2.07}, "bader_charge_e": -1.07, "bader_charges_e": {"Cl1": -0.71, "Si2": 1.55, "H3": -0.62, "Cl4": -0.71, "Cl5": -0.58}, "work_function_eV": {"clean": 4.59, "with_it": 5.17}, "d_band_centre_of_the_bonded_atoms_when_clean_eV": 1.03, "largest_move_of_a_slab_atom_Å": 0.31, "wavenumbers_cm-1": "41i 62 68 81 117 134 151 186 204 271 343 506 531 1356 1519", "structure_Å": "Cl1 0.00 0.00 2.14; Si2 1.87 -1.03 1.54; H3 2.58 0.30 1.00; Cl4 2.85 -1.07 3.36; Cl5 1.64 -3.94 2.13; Ti(s) -0.40 1.01 -0.24; Ti(s) 2.50 -0.25 -0.77; Ti(s) 1.85 -3.37 -0.11"}}, "run_times": ["a search for a fragment's poses with the learned potential PET-MAD (69 atoms): 523 s on 16 vCPUs (Intel Xeon).", "a search for a step's saddles with the learned potential PET-MAD (69 atoms): 271 s on 16 vCPUs (AMD EPYC).", "rev-vdW-DF2 search for a saddle and its ends in our DFT code, with the learned potential PET-MAD choosing the steps, 2 runs (69 atoms): 267 to 436 s each on 16 vCPUs (AMD EPYC, Intel Xeon).", "rev-vdW-DF2 relaxation of a slab in our DFT code (64 atoms): 52 s on 16 vCPUs (Intel Xeon).", "rev-vdW-DF2 single point on a slab in our DFT code, with a search for lower electronic states, 3 runs (64 to 69 atoms): 60 to 523 s each on 16 vCPUs (AMD EPYC, Intel Xeon).", "r²SCAN+rVV10 single point on a slab in our DFT code, with a search for lower electronic states, 2 runs (64 to 69 atoms): 330 to 346 s each on 16 vCPUs (Intel Xeon).", "optB88-vdW single point on a slab in our DFT code, with a search for lower electronic states, 2 runs (64 to 69 atoms): 27 to 72 s each on 16 vCPUs (AMD EPYC, Intel Xeon).", "RPBE single point on a slab in our DFT code, with a search for lower electronic states, 2 runs (64 to 69 atoms): 32 to 53 s each on 16 vCPUs (Intel Xeon).", "searches for saddles and their ends with a learned potential, and not DFT (69 atoms): 29 s on one shared H100.", "rev-vdW-DF2 force constants of an adsorbate by finite differences in our DFT code (69 atoms): 326 s on 16 vCPUs (AMD EPYC)."]}